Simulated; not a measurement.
{"formula": "Cs2LiSbCl6", "space_group": "Fm-3m", "property": "refractive index and optical absorption", "method": {"name": "r²SCAN+rVV10 by independent particles, moved to HSE06's gap, without excitons, local fields, phonons or spin–orbit coupling", "program": "dft", "known_error": "In our tests on 54 crystals with direct gaps over 1.2 eV, it missed the refractive index measured below the gap by 3% on average, while Abbe numbers were about a quarter too high, and absorption near the edge was often only half the measured."}, "notes": ["The onsets share the error of HSE06's gap. In our tests on 31 oxides and halides of Zn, Cd, Ga, In, Ge, Sn or Sb, HSE06's gap was nearly always narrower than the measured one, by 0.55 eV on average.", "The remaining notes are on the crystal's structure and ground state.", "The gap of a halide in r²SCAN+rVV10 is typically 25 to 35% too narrow, by our tests.", "With spin–orbit coupling a gap in r²SCAN+rVV10 is usually too narrow, so it needn't be nearer the real one than the gap without."], "caution": "Some of these results are doubtful; see the notes after them.", "structure": {"cell": {"a": 10.413}, "sites": [["Cs", "8c", 0.25, 0.25, 0.25], ["Li", "4a", 0, 0, 0], ["Sb", "4b", 0.5, 0.5, 0.5], ["Cl", "24e", 0.246, 0, 0]], "relaxed_in": "r²SCAN+rVV10", "starting_structure": "a calculated one from the Materials Project"}, "values": {"refractive_index_at_long_wavelengths": 1.92, "electronic_permittivity": 3.67, "refractive_index_at_589_nm": 1.98, "abbe_number": 18, "onset_of_direct_absorption_at_1_per_μm_eV": 4.15, "onset_above_band_gap_eV": 0.42, "onset_of_direct_absorption_at_10_per_μm_eV": 4.18, "direct_absorption_at_589_nm_per_μm": 0, "efficiency_of_an_ideal_solar_cell_0.5_μm_thick_by_direct_absorption_percent": 0.0}, "ground_state": {"method": "r²SCAN+rVV10", "program": "dft", "energy_above_hull_meV_per_atom": 0, "magnetic_order": "none"}, "notes_on_the_results": {"notes": ["Every transition is moved up by 0.54 eV, which makes the least direct gap 4.15 eV, as in HSE06. The band gap in HSE06 is 3.74 eV, and without phonons nothing is absorbed between the two.", "The transition across r²SCAN+rVV10's least direct gap, at L, is allowed: its Kane energy 2|p|²/m is 1.59 eV, as a mean over polarisations.", "Up to 11 eV, the mean ε₂, smoothed by 0.1 eV, has peaks of 4.0 at 4.4 eV, 4.2 at 4.7 eV, 4.1 at 6.6 eV and 4.7 at 9.3 eV.", "Spin–orbit coupling, which is left out, narrows the least direct gap by 0.08 eV, and may move the onsets by as much."]}, "run_times": {"this_property": ["HSE06 single point with band energies (10 atoms, 16 k-points, bands at 2 k-points): 8 s on 16 vCPUs (Intel Xeon).", "r²SCAN+rVV10 single point with independent-particle optics (10 atoms, 4×4×4 k-mesh, 90 bands, k·p interpolation between the k-points): 23 s on 4 vCPUs (AMD EPYC).", "r²SCAN+rVV10 single point with independent-particle optics (10 atoms, 4×4×4 k-mesh, 1 k-point for the optics, 25 empty bands): 14 s on 4 vCPUs (AMD EPYC).", "Together these used 4.6 vCPU-minutes."]}}